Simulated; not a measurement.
{"formula": "Mg2CdZn2Te5", "space_group": "I-4m2", "property": "orbital make-up of the electronic states", "method": {"name": "r²SCAN+rVV10, with Löwdin's projections of the states", "program": "our DFT code", "known_error": "In our tests on 61 crystals, our DFT code and VASP agreed within 0.05 eV on a centre and 1 point on a share nine times in ten, but another choice of orbitals often changes a share by 10 to 60% of itself, and typically moves a centre by 0.1 eV, or by 0.3 for an early metal's d and 0.7 for a metal's p."}, "notes": ["Our DFT code projects the states on free atoms' orbitals, made orthogonal by Löwdin's method, and our own script averages over energy, so counts and shares are approximate.", "A shell's centre is the mean energy of the middle 80% of its filled states, over all its element's atoms, and its marks are the means around their 10% and 90% points. Its count includes its share of the bonds, so a formally empty shell has one too.", "In our tests against measurement (in arXiv:1505.05245 and arXiv:2007.11150), r²SCAN put the d states of Zn and Cd 1.6 to 3.2 eV too high.", "Energies are from the valence-band top, and states are counted down to −17 eV. A shell may have gaps between its marks, so its centre is a mean and needn't be a level. Weight in a distant band can pull a mark far out, and the centre too.", "The shares of the highest filled and the lowest empty state are means over any states that are degenerate with them. Those within 0.3 eV can differ, since a flatter band nearby can outweigh that state.", "These states are calculated without spin–orbit coupling, which would split Te 5p.", "The remaining notes are on the crystal's structure and ground state.", "The gap in r²SCAN+rVV10 is typically 20 to 30% too narrow, by our tests.", "With spin–orbit coupling a gap in r²SCAN+rVV10 is usually too narrow, so it needn't be nearer the real one than the gap without."], "caution": "Some of these results are doubtful; see the notes after them.", "structure": {"cell": {"a": 4.445, "c": 31.855}, "sites": [["Mg", "4e", 0, 0, 0.1979], ["Cd", "2a", 0, 0, 0], ["Zn", "4e", 0, 0, 0.4005], ["Te", "2c", 0, 0.5, 0.25], ["Te", "4f", 0, 0.5, 0.0538], ["Te", "4f", 0, 0.5, 0.6457]], "relaxed_in": "r²SCAN+rVV10", "starting_structure": "a calculated one, made by putting other elements into a structure from the Materials Project or the Crystallography Open Database and relaxing it with the learned potential PET-OMat"}, "values": {"filled_shells": {"Cd 4d": {"electrons_per_atom": 10.0, "centre_eV": -8.17, "lower_mark_eV": -8.3, "upper_mark_eV": -8.0}, "Zn 3d": {"electrons_per_atom": 10.0, "centre_eV": -6.63, "lower_mark_eV": -6.8, "upper_mark_eV": -6.5}, "Te 5s": {"electrons_per_atom": 1.9, "centre_eV": -10.69, "lower_mark_eV": -11.2, "upper_mark_eV": -8.4}, "Te 5p": {"electrons_per_atom": 5.2, "centre_eV": -1.98, "lower_mark_eV": -4.1, "upper_mark_eV": -0.7}}, "shares_within_0.3_eV_of_the_valence_band_top_percent": {"Te 5p": 93, "Zn 3d": 2, "Cd 4d": 2, "the rest": 4}, "shares_within_0.3_eV_of_the_conduction_band_bottom_percent": {"Te 5s": 24, "Te 5p": 12, "the rest": 64}, "shares_of_the_highest_filled_state_percent": {"Te 5p": 94, "Zn 3d": 2, "Cd 4d": 2, "the rest": 2}, "shares_of_the_lowest_empty_state_percent": {"Te 5s": 28, "Te 5p": 5, "the rest": 67}}, "ground_state": {"method": "r²SCAN+rVV10", "program": "our DFT code", "energy_above_hull_meV_per_atom": 15, "magnetic_order": "none"}, "notes_on_the_results": {"notes": ["The rest of the states lies in shells that aren't named, such as most elements' outer s, or in no orbital, as between the atoms. At the conduction-band bottom it is so large that the named shells are a poor description. Most metals' empty p shells aren't projected on, so their neighbours' counts and shares take in part of that weight."]}, "run_times": {"this_property": ["Our DFT code, r²SCAN+rVV10 single point with density of states (10 atoms, 6×6×6 k-mesh, 13×13×13 k-mesh for the density of states): 40 s on 16 vCPUs (AMD EPYC)."]}}